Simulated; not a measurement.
{"formula": "NaFe2O3", "space_group": "P2_1/m", "property": "electric field gradients and quadrupole couplings", "method": {"name": "r²SCAN+U (U = 2.5 eV on Fe)", "program": "dft", "known_error": "In our tests on 74 crystals, none a known magnet or with a U, 83 quadrupole couplings lay typically 10% from the measured ones, but small ones can be far off, and in four salts with nearly degenerate d orbitals Fe's Mössbauer splittings were mostly 1.6 to 3 times too large."}, "notes": ["The gradients are for atoms at rest. Vzz is the tensor's principal value of largest size. A coupling is the size of eQVzz/h, for the isotope's tabulated quadrupole moment Q (Stone, IAEA, INDC(NDS)-0833, 2021). A site's number counts its element's sites in the structure's order.", "The gradients are those of the magnetic state, whose order, uneven filling of the orbitals or slight distortion can give a site a gradient or an asymmetry that the structure's symmetry forbids. Where it makes a site's atoms differ, the largest is given. An NQR line leaves out the hyperfine field of that order, which would split it.", "The remaining notes are on the crystal's structure and ground state.", "In our tests on oxides, the gap in r²SCAN with a U missed measured ones by 0.5 eV on average, and was about as often too wide as too narrow.", "r²SCAN+U can choose the wrong magnetic order, or give one to a crystal that really has none.", "With a U, an order of the d orbitals can distort a crystal far more than it really does."], "caution": "The crystal's structure or ground state is in some doubt; see the notes after the results.", "values": {"sites": {"Na": {"Vzz_1e21_V_per_m2": -0.91, "asymmetry": 0.11, "Vzz_axis": "along c", "isotope": "23Na", "quadrupole_coupling_size_MHz": 2.3, "highest_NQR_line_MHz": 1.15}, "Fe1": {"Vzz_1e21_V_per_m2": 3.19, "asymmetry": 0.38}, "Fe2": {"Vzz_1e21_V_per_m2": 15.7, "asymmetry": 0.68}, "O1": {"Vzz_1e21_V_per_m2": -1.17, "asymmetry": 0.74, "isotope": "17O", "quadrupole_coupling_size_MHz": 0.723, "highest_NQR_line_MHz": 0.2}, "O2": {"Vzz_1e21_V_per_m2": -2.01, "asymmetry": 0.77, "isotope": "17O", "quadrupole_coupling_size_MHz": 1.25, "highest_NQR_line_MHz": 0.343}, "O3": {"Vzz_1e21_V_per_m2": 1.55, "asymmetry": 0.34, "isotope": "17O", "quadrupole_coupling_size_MHz": 0.958, "highest_NQR_line_MHz": 0.281}}}, "structure": {"cell": {"a": 5.401, "b": 3.051, "c": 7.703, "beta": 90.55}, "sites": [["Na", "2e", 0.2448, 0.25, 0.0037], ["Fe", "2e", 0.591, 0.25, 0.3296], ["Fe", "2e", 0.912, 0.25, 0.6657], ["O", "2e", 0.275, 0.25, 0.4964], ["O", "2e", 0.5671, 0.25, 0.7981], ["O", "2e", 0.9082, 0.25, 0.2096]], "relaxed_in": "r²SCAN+U (U = 2.5 eV on Fe)", "starting_structure": "a calculated one from the Materials Project"}, "ground_state": {"method": "r²SCAN+U", "program": "dft", "energy_above_hull_meV_per_atom": 15, "magnetic_order": "ferrimagnetic"}, "notes_on_the_results": {"notes": ["The remaining notes are on the crystal's structure and ground state.", "The crystal's relaxation began in space group P-3m1 with 6 atoms in the primitive cell, and didn't keep that symmetry.", "The lowest calculated mixture of competing phases rests on the fitted energy of Fe, with which that metal's compounds are usually off by 0.1 eV for each of its atoms, and seldom by over 0.3. Alloys and other metal-rich compounds of Fe are left out in r²SCAN+U, and one of them might lower the mixture.", "Against the structure on which the magnetic orders were first compared, the lowest one's relaxation strains the crystal by up to 2.0% and shifts atoms by up to 0.21 Å.", "The electrons with a U may settle in several states, and this is the lowest that a search found in this cell."]}, "run_times": {"this_property": ["r²SCAN+U single point with electric field gradients (12 atoms, 288 k-points, spin-polarised): 24 s on 16 vCPUs (AMD EPYC)."]}}